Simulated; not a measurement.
{"formula": "BaGa", "space_group": "Pnma", "property": "orbital make-up of the electronic states", "method": {"name": "r²SCAN, with Löwdin's projections of the states", "program": "our DFT code", "known_error": "In our tests on 61 crystals, our DFT code and VASP agreed within 0.05 eV on a centre and 1 point on a share nine times in ten, but another choice of orbitals often changes a share by 10 to 60% of itself, and typically moves a centre by 0.1 eV, or by 0.3 for an early metal's d and 0.7 for a metal's p."}, "notes": ["Our DFT code projects the states on free atoms' orbitals, made orthogonal by Löwdin's method, and our own script averages over energy, so counts and shares are approximate.", "A shell's centre is the mean energy of the middle 80% of its filled states, over all its element's atoms, and its marks are the means around their 10% and 90% points. Its count includes its share of the bonds, so a formally empty shell has one too.", "Energies are from the Fermi level, and states are counted down to −17 eV. A shell may have gaps between its marks, so its centre is a mean and needn't be a level. Weight in a distant band can pull a mark far out, and the centre too.", "Densities of states are of both spins, and are converged to about 5%, except beside narrow peaks and in dips. Those at the Fermi level are averaged over about 0.1 eV, so beside a steep edge they take in its tail.", "The rest of the states lies in shells that aren't named, such as most elements' outer s, or in no orbital, as between the atoms. Most metals' empty p shells aren't projected on, so their neighbours' counts and shares take in part of that weight.", "The empty d shell of Ba is projected on for the shares, and not for the counts.", "The d shell of Ba is wide enough to take in part of the neighbours' states, so its weight at the Fermi level can be too high.", "These states are calculated without spin–orbit coupling, which would split Ba 5p."], "values": {"filled_shells": {"Ba 5p": {"electrons_per_atom": 5.9, "centre_eV": -14.13, "lower_mark_eV": -14.5, "upper_mark_eV": -13.9}, "Ga 4s": {"electrons_per_atom": 1.3, "centre_eV": -5.9, "lower_mark_eV": -7.6, "upper_mark_eV": -2.9}, "Ga 4p": {"electrons_per_atom": 2.8, "centre_eV": -1.68, "lower_mark_eV": -6.9, "upper_mark_eV": -0.3}}, "states_at_the_fermi_level_per_eV_per_atom": 0.42, "mean_states_per_eV_per_atom_in_ranges_from_the_fermi_level": {"−1.5 to 0 eV": 0.77, "−0.3 to 0 eV": 0.77, "0 to 0.3 eV": 0.31, "0 to 1.5 eV": 0.68}, "shares_at_the_fermi_level_percent": {"Ba 5d": 45, "Ga 4p": 44, "Ga 4s": 1, "the rest": 10}, "states_at_the_fermi_level_per_eV_per_atom_of_its_element": {"Ba 5d": 0.38, "Ga 4s": 0.011, "Ga 4p": 0.37}}, "structure": {"cell": {"a": 10.767, "b": 4.587, "c": 5.679}, "sites": [["Ba", "4c", 0.154, 0.25, 0.0407], ["Ga", "4c", 0.4629, 0.25, 0.9311]], "relaxed_in": "r²SCAN", "starting_structure": "a calculated one from the Alexandria database"}, "ground_state": {"method": "r²SCAN", "program": "our DFT code", "energy_above_hull_meV_per_atom": 33, "magnetic_order": "none"}, "notes_on_the_results": {"notes": ["Within 1.5 eV of the Fermi level the density of states, per eV and atom and averaged over about 0.1 eV, is highest (1.49) at +1.20 eV. Within 1.5 eV of the Fermi level it is lowest (0.28) at +0.20 eV.", "The remaining notes are on the crystal's structure and ground state.", "Another structure of this formula, one built by analogy with a form of EuGa, in space group P-1, lies 28 meV per atom below the crystal."]}, "run_times": {"this_property": ["Our DFT code, r²SCAN single point with density of states, 2 runs (8 atoms, 192 k-points, 1,008-point k-mesh for the density of states): 27 to 58 s each on 16 vCPUs.", "Of these, the runs added for the analysis of the shells (methods run: r²SCAN) used 15 vCPU-minutes.", "Of these, the runs added for the analysis of the Fermi level (methods run: r²SCAN) used 7.2 vCPU-minutes.", "A calculation may also rest on runs that weren't added for it."]}}